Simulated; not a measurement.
{"formula": "Al6(BO3)5F3", "space_group": "P6_3/m", "property": "relaxed structure and formation energy", "method": {"name": "r²SCAN", "program": "dft", "known_error": "On oxides and halides in our tests, it missed measured formation enthalpies by 0.07 eV per atom and volumes by 1% on average. Its competing phases and elements may have used any of our builds. Put on one zero, their energies agreed within 0.13 meV per atom in nine of ten, but about one magnetic run in fifty ended in another state."}, "notes": ["A learned potential took the relaxation's first steps, and DFT finished it. No distortion of lower symmetry was looked for, except any that an order of spins or orbitals brings, so the crystal may be unstable against one.", "The hull is built from a list of measured and predicted phases of these elements, in the same method. Most of those were relaxed by a learned potential and then loosely by DFT, which in a few left the potential's cell as it was.", "A label such as B1 counts that element's sites, in the structure's order.", "The formation energy is relative to fcc Al, α-rhombohedral B, O₂ molecules and F₂ molecules.", "Our list of phases has no other structure of this formula, so none was compared.", "The gap in r²SCAN is typically 20 to 30% too narrow, by our tests."], "values": {"formation_energy_eV_per_atom": -3.122, "energy_above_hull_meV_per_atom": 0, "cohesive_energy_eV_per_atom": 6.49, "band_gap_eV": 7.03, "gap_is_direct": false, "least_direct_gap_eV": 7.08, "density_g_per_cm3": 3.29, "volume_Å3_per_atom": 8.94, "magnetic_order": "none", "dimensions_of_bonding": 3, "is_polar": false, "nearest_neighbours_Å": {"B–O": 1.36, "Al–F": 1.81}, "neighbours": {"Al": "1 F at 1.81 Å and 5 O at 1.86 to 1.93 Å [AlFO₅ octahedron, angles 79 to 99°]", "B1 and B2": "3 O at 1.36 to 1.39 Å", "O1, O2 and O3": "1 B at 1.36 to 1.39 Å and 2 Al at 1.86 to 1.93 Å", "F": "2 Al at 1.81 Å (104° apart)"}, "shortest_distances_of_other_pairs_Å": {"Al–Al": 2.86}, "lowest_mixture_of_other_formulas": [{"formula": "Al4B6O15", "space_group": "R3", "share_of_atoms": 0.539, "formation_energy_eV_per_atom": -2.88, "structure_is_from": "the Materials Project"}, {"formula": "Al8O5(BO4)(BO3)3", "space_group": "C2/m", "share_of_atoms": 0.323, "formation_energy_eV_per_atom": -3.087}, {"formula": "AlF3", "space_group": "R-3c", "share_of_atoms": 0.138, "formation_energy_eV_per_atom": -3.87, "structure_is_from": "the Materials Project"}], "energy_above_that_mixture_meV_per_atom": -38}, "measured": ["Measured at an unlisted temperature: a = 8.556 Å and c = 8.175 Å (Rodellas et al., Zeitschrift für Kristallographie 165, 255, 1983; COD 9008311). The relaxed volume is the same. In the measured cell, the relaxed fractional coordinates put every atom within 0.01 Å of its measured place.", "Measured: density 3.28 g/cm³ (jeremejevite, single crystal).", "Measured: density 3.29 g/cm³ (jeremejevite, specific gravity).", "Measured: volume 8.94 Å³/atom (diffraction)."], "structure": {"cell": {"a": 8.558, "c": 8.172}, "sites": [["Al", "12i", 0.0152, 0.3525, 0.0753], ["B", "4f", "1/3", "2/3", 0.5543], ["B", "6h", 0.2335, 0.231, 0.25], ["O", "6h", 0.3029, 0.1167, 0.25], ["O", "12i", 0.0884, 0.8035, 0.1017], ["O", "12i", 0.1501, 0.561, 0.5545], ["F", "6h", 0.1128, 0.5001, 0.25]], "relaxed_in": "r²SCAN", "before_relaxation": {"source": "a measured one from the Crystallography Open Database", "space_group": "P6_3/m", "cell": {"a": 8.556, "c": 8.175}, "sites": [["Al", "12i", 0.0154, 0.3526, 0.0753], ["B", "4f", "1/3", "2/3", 0.554], ["B", "6h", 0.2332, 0.2309, 0.25], ["O", "6h", 0.3029, 0.1165, 0.25], ["O", "12i", 0.0885, 0.8034, 0.1014], ["O", "12i", 0.15, 0.5608, 0.5546], ["F", "6h", 0.1131, 0.5001, 0.25]]}}, "notes_on_the_results": {"notes": ["Through its 5 O and 1 F, Al shares edges with 2 Al, and corners with 2 Al (Al–O–Al 115°) and 5 B. Through its 3 O, each B shares corners with 6 Al.", "The relaxed crystal is itself among the listed phases, one from the Materials Project, and the Materials Project or the COD lists a sample in its space group.", "No moments survive from a start with parallel spins.", "The band gap is indirect, from M to Γ. The least direct gap lies at Γ."]}, "run_times": {"relaxation_and_ground_state": ["The learned potential PET-MAD, first guess at the structure, which DFT may not use (58 atoms): 15 s on 4 vCPUs (AMD EPYC).", "r²SCAN single point, 2 runs (58 atoms): 8 s (3×3×3 k-mesh, spin-polarised) and 11 s (5×5×5 k-mesh) on 16 vCPUs (AMD EPYC).", "r²SCAN relaxation (58 atoms, 3×3×3 k-mesh, 5 steps): 9 s on 16 vCPUs (AMD EPYC).", "r²SCAN single point with band energies, 2 runs (58 atoms, 3×3×3 k-mesh): 14 s (bands at 24 k-points) and 18 s (bands at 47 k-points) on 16 vCPUs (AMD EPYC).", "Together these used 17 vCPU-minutes."]}}